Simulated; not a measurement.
{"formula": "Ta2IrPd", "space_group": "P4/mmm", "property": "plasma frequency and Fermi velocity", "method": {"name": "r²SCAN", "program": "The DFT code and BoltzTraP2 26.3.1", "known_error": "In our tests on 28 metals, its plasma frequencies missed the measured ones by 13% in the median and were mostly too high, most of all in the magnets Fe and FeSn, at 1.7 and 2.6 times the measured."}, "notes": ["BoltzTraP2 interpolated the bands from 288 irreducible k-points. The sums over the Fermi surface are at 300 K, without spin–orbit coupling. The plasma frequency is Drude's, unscreened. All electrons are taken to have one mean free path λ, which isn't calculated. Correlations that make electrons heavier are left out."], "values": {"plasma_frequency_eV": 6.3, "rms_fermi_velocity_1e5_m_per_s": 5.93, "resistivity_times_mean_free_path_1e-16_ohm_m2": 7.77, "lowest_plasma_frequency_eV": 5.45, "highest_plasma_frequency_eV": 6.69, "resistivity_times_mean_free_path_along_best_axis_1e-16_ohm_m2": 6.81, "resistivity_times_mean_free_path_along_worst_axis_1e-16_ohm_m2": 10.8}, "structure": {"cell": {"a": 2.829, "c": 7.983}, "sites": [["Ta", "2g", 0, 0, 0.2417], ["Ir", "1c", 0.5, 0.5, 0], ["Pd", "1d", 0.5, 0.5, 0.5]], "relaxed_in": "r²SCAN", "starting_structure": "a calculated one from the Alexandria database"}, "ground_state": {"method": "r²SCAN", "program": "dft", "energy_above_hull_meV_per_atom": 79, "magnetic_order": "none"}, "notes_on_the_results": {"notes": ["The plasma frequency is 6.69 eV in the ab plane and 5.45 along c, with a root mean square of 6.30. On their own k-mesh, these sums have 0.69 states per eV and atom at the Fermi level.", "The resistivity times λ is 6.81 × 10⁻¹⁶ Ω m² in the ab plane and 10.8 along c, with a harmonic mean of 7.77."]}, "run_times": {"this_property": ["r²SCAN single point with band energies, 3 runs (4 atoms, 726 k-points): from 8 s (bands at 115 k-points) to 14 s (bands at 320 k-points) on 4 vCPUs (AMD EPYC), summing to 30 s.", "BoltzTraP2, band interpolation and Boltzmann transport, 2 runs (4 atoms, 5 bands): 13 s (115 irreducible k-points) and 14 s (288 irreducible k-points) on 4 vCPUs (AMD EPYC).", "Together these used 3.8 vCPU-minutes."]}}